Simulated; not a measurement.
{"property": "XPS core-level shifts at a defect", "host": "wurtzite GaN", "formula": "GaN", "space_group": "P6_3mc", "defect": "Sn on a site of Ga next to a vacancy of N", "symbol": "Sn_Ga–v_N(+2)", "charge": 2, "series": ["Core-level shifts of Sn in wurtzite GaN", "Core-level shifts of the host's atoms around a guest on a site of Ga next to a vacancy of N in wurtzite GaN"], "method": "Every value is calculated by DFT, and not measured, in the plane-wave PAW program VASP 6.6.1. The cell has 156 sites, on a lattice from r²SCAN in our DFT code, with one mean-value k-point, a cutoff of 410 eV, a finer grid for the density than usual and the PAW files Ga_d_GW, N and Sn_d. The start is the lowest state of this charge in an earlier search of many sites, shapes and spins, in r²SCAN and HSE06. Its relaxation is in the meta-GGA r²SCAN, as a closed shell. That state's bonds, charges and core levels are used to choose at most three atoms, within 5.5 Å of the defect. On that structure, r²SCAN, the screened hybrid HSE06 and the GGA PBEsol give each one's binding energy as the difference of two total energies (ΔSCF), without and with a whole core hole. Its electron leaves the cell, the valence electrons relax, and the atoms and the other core electrons are held. The hole has no spin, and there is no spin–orbit coupling. Such an energy holds a constant of the PAW file, so only its shift is given, from a reference in the same supercell. Our own code aligns each cell with the perfect one by its far atoms' core levels, and takes out the potential of a charged defect's images, as Kumagai and Oba's point charges (Phys. Rev. B 89, 195205) in the crystal's calculated static permittivity. Bader charges are from critic2, with the smooth valence density summed in the whole density's basins, so they can differ from all-electron ones. The warm-ups start from neutral atoms' density, which in a charged cell draws a harmless warning from VASP's mixer (BRMIX).", "definitions": "A positive shift is to a higher binding energy. It's that between two peaks of one sample, with one Fermi level, in the limit of few defects. A defect that moves the Fermi level also moves all the peaks together, which isn't counted. A charged defect's own potential is counted, with no screening by free carriers or by a nearby defect of the other sign. The initial-state part is from the Kohn–Sham core level in the ground state, and the screening part is the rest, which is negative where the electrons screen the hole better than at the reference. The final state is the one that an SCF with a closed shell reached, and there are no satellites, widths or intensities. Few atoms lie beside a dilute defect, so a shift doesn't show that its peak could be seen. A small v is a vacancy.", "lab_check": "This method missed its lab check, whose mark was a mean miss of 25%. On 36 shifts of a host's atom with one or two known bonds changed, r²SCAN's mean miss was 0.63 eV, or 56% of the measured shifts' mean size (59% in HSE06 and 52% in PBEsol). Of the 34 that were measured at 0.3 eV or more, it gave 33 the right sign and 1 almost no shift, but it gave the smaller shift of Si–H in silicon the wrong sign. All are lines of O, C, Si, Ge or As, so no metal's line was checked, and none was measured at a lone defect in a bulk crystal. They are of the same bond at a surface, at an interface or in a film, where its strain, screening and charge differ. Our shift was too large in 13 of the 14 where our defect was charged (mostly O–H), and too small in 15 of the 22 where it was neutral. On 6 shifts between two forms of a guest, mostly in heavily doped or implanted samples, r²SCAN's mean miss was 2.55 eV (89%), with every sign right. Most of that miss is from two shifts in SiO₂ between forms of opposite charge, which it made about 2.5 times too large.", "known_error": "In our tests in r²SCAN, a cell about twice as large moved 35 shifts at 16 charged defects by a mean 0.02 eV (1.5% of their mean size) and at most 0.08, and 12 shifts at 6 neutral ones by a mean 0.04 eV (6%) and at most 0.15, at a deep defect in silicon. A cutoff of 600 eV with harder PAW files for the light elements moved 20 shifts by a mean 0.01 eV (0.7%). Like atoms' core levels in the perfect cells differ by up to 0.04 eV, and mostly by under 0.01, so a shift of under 0.1 eV means little. Searching 61 defects again, with three times the random moves, found a lower state at 7 of their 183 stable charges (4%).", "notes": ["Any electrons in the empty site are counted in its neighbours' Bader charges, and can be shared out unevenly among like atoms, so only their sum is reliable."], "lines": [{"line": "Sn 3d", "atom": "Sn1", "which": "the defect's own Sn", "neighbours_in_r²SCAN": "3 N at 2.10 to 2.11 Å", "Bader_charge_in_r²SCAN_e": 1.22, "against": "the line of Sn_Ga(+1) in the same crystal", "shift_eV": {"r²SCAN": -0.02, "HSE06": 0.0, "PBEsol": -0.02}, "agreement_between_methods": "The three methods agree that it's within 0.1 eV of zero. They span 0.02 eV.", "parts_in_r²SCAN_eV": {"initial_state": 0.31, "screening": -0.33}, "alignment_and_images_included_in_r²SCAN_eV": 0.28, "reference_sites_in_r²SCAN": [{"neighbours": "4 N at 2.04 to 2.05 Å", "Bader_charge_e": 2.0}]}, {"line": "N 1s", "atom": "N2", "which": "the N whose bonds the defect changes most, or one of several such, which is on or near a site of its own, 2.1 Å from the nearest part of the defect", "neighbours_in_r²SCAN": "3 Ga at 1.96 to 1.97 Å and 1 Sn at 2.10 Å", "Bader_charge_in_r²SCAN_e": -1.59, "against": "the line of N in the perfect crystal", "shift_eV": {"r²SCAN": 0.8, "HSE06": 0.83, "PBEsol": 0.78}, "agreement_between_methods": "The three methods agree on the sign. They span 0.05 eV, or 6% of their mean size.", "parts_in_r²SCAN_eV": {"initial_state": 0.97, "screening": -0.17}, "alignment_and_images_included_in_r²SCAN_eV": 0.68, "reference_sites_in_r²SCAN": [{"neighbours": "4 Ga at 1.95 Å", "Bader_charge_e": -1.61}]}, {"line": "Ga 2p", "atom": "Ga5", "which": "the Ga whose bonds the defect changes most, or one of several such, which is on or near a site of its own, 2.1 Å from the nearest part of the defect", "neighbours_in_r²SCAN": "3 N at 1.89 to 1.90 Å", "Bader_charge_in_r²SCAN_e": 1.42, "against": "the line of Ga in the perfect crystal", "shift_eV": {"r²SCAN": 1.26, "HSE06": 1.36, "PBEsol": 1.22}, "agreement_between_methods": "The three methods agree on the sign. They span 0.14 eV, or 11% of their mean size.", "parts_in_r²SCAN_eV": {"initial_state": 1.55, "screening": -0.29}, "alignment_and_images_included_in_r²SCAN_eV": 0.68, "reference_sites_in_r²SCAN": [{"neighbours": "4 N at 1.95 Å", "Bader_charge_e": 1.61}]}], "structure_in_r²SCAN": {"shape": "One Sn lies 0.31 Å from a 4-fold site of Ga, with 3 N at 2.10 to 2.11 Å. A 4-fold site of N is empty, 1.64 Å from the Sn.", "largest_force_eV_per_Å": 0.03, "triplet_above_the_closed_shell_at_this_structure_and_k_point_eV": 2.9, "nearest_and_most_shifted_atoms": {"columns": "atom, x, y and z (Å from the defect's middle), Bader charge (e), and initial-state shift (eV; Ga 2p, N 1s and Sn 3d) from its own site in the perfect crystal, or for one of the defect's own atoms from its reference", "rows": ["Sn1 0.000 -0.774 0.267 +1.22 +0.31", "N2 -1.627 -1.973 -0.293 -1.59 +0.97", "N3 1.627 -1.975 -0.292 -1.59 +0.96", "N4 -0.001 -1.036 2.357 -1.59 +0.95", "Ga5 1.755 1.772 0.448 +1.42 +1.55", "Ga6 -1.756 1.773 0.446 +1.42 +1.55", "Ga7 0.001 0.765 -2.501 +1.46 +1.58", "N8 0.000 -1.096 -2.859 -1.60 +1.04", "N9 1.580 3.517 -0.270 -1.59 +0.98", "Ga10 0.001 0.795 3.020 +1.62 +0.78", "N11 -1.582 3.520 -0.270 -1.59 +0.98", "N12 -1.603 1.694 -2.853 -1.59 +1.00", "N13 1.605 1.693 -2.854 -1.59 +0.99", "N14 -1.592 1.694 2.342 -1.59 +0.97", "N15 1.593 1.695 2.344 -1.59 +0.98", "N16 3.196 0.765 -0.271 -1.59 +0.96"]}, "references": {"Sn_Ga(+1)": "One Sn lies on a 4-fold site of Ga, with 4 N at 2.04 to 2.05 Å."}, "primitive_cell_Å": ["3.1839 0.0000 0.0000", "-1.5920 2.7574 0.0000", "0.0000 0.0000 5.1846"], "supercell_matrix": [[3, -1, 1], [-2, -3, 2], [1, -2, -2]], "nearest_image_Å": 12.6}, "run_times": ["r²SCAN relaxation in VASP, with core levels and a triplet's single point, 2 runs (155 to 156 atoms): 864 to 1,198 s each on 16 vCPUs (AMD EPYC).", "r²SCAN relaxation of the perfect cell in VASP, with core levels (156 atoms): 701 s on 16 vCPUs (AMD EPYC).", "r²SCAN single point in VASP, and its Bader charges in critic2, 3 runs (155 to 156 atoms): 522 to 690 s each on 16 vCPUs (AMD EPYC).", "r²SCAN single points without a core hole and with each, in VASP, from a semilocal warm-up, 4 runs (155 to 156 atoms): 970 to 4,004 s each on 16 vCPUs (AMD EPYC).", "HSE06 single point without a core hole, in VASP, from a semilocal warm-up, 3 runs (155 to 156 atoms): 2,713 to 3,331 s each on 16 vCPUs (AMD EPYC).", "HSE06 single point with a core hole, in VASP, from a semilocal warm-up, 6 runs (155 to 156 atoms): 1,786 to 3,025 s each on 16 vCPUs (AMD EPYC, Intel Xeon).", "PBEsol single points without a core hole and with each, in VASP, from a semilocal warm-up, 4 runs (155 to 156 atoms): 486 to 1,350 s each on 16 vCPUs (AMD EPYC, Intel Xeon).", "PBEsol single point without a core hole, in VASP, from a semilocal warm-up (156 atoms): 181 s on 16 vCPUs (Intel Xeon)."]}